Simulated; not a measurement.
{"formula": "CeAcB12", "space_group": "P4/mmm", "property": "relaxed structure and formation energy", "method": {"name": "r²SCAN", "program": "dft", "known_error": "On alloys and other crystals with few anions or none in our tests, it missed measured formation enthalpies by 0.05 eV per atom and volumes by 1.5% on average."}, "notes": ["A learned potential took the relaxation's first steps, and DFT finished it. No distortion of lower symmetry was looked for, except any that an order of spins or orbitals brings, so the crystal may be unstable against one.", "The values with spin–orbit coupling rest on a further run, with no atom moved and the spins started along c. All the others leave it out.", "The hull is built from a list of measured and predicted phases of these elements, in the same method. Most of those were relaxed by a learned potential and then loosely by DFT, which in a few left the potential's cell as it was.", "The states at the Fermi level are averaged over about 0.1 eV.", "A label such as B1 counts that element's sites, in the structure's order.", "The formation energy is relative to fcc Ce, fcc Ac and α-rhombohedral B.", "r²SCAN leaves the 4f electron of trivalent Ce at the Fermi level, which can make an insulator a metal. A partly filled 4f shell has several states in r²SCAN, and a calculation can end in one that is up to 0.1 eV per atom above the lowest.", "Actinium has no stable isotope, so this crystal is radioactive.", "r²SCAN can give a metal moments that are too large, or that the real one lacks, and can choose the wrong order.", "The moment on Ce is the spin alone, without the orbital moment, which opposes the spin and is usually larger."], "caution": "Some of these results are doubtful; see the notes after them.", "values": {"formation_energy_eV_per_atom": -0.598, "energy_above_hull_meV_per_atom": 0, "cohesive_energy_eV_per_atom": 6.44, "band_gap_eV": 0.0, "states_at_fermi_level_per_eV_per_atom": 0.17, "unenhanced_sommerfeld_coefficient_mJ_per_K2_per_mol_of_atoms": 0.41, "density_g_per_cm3": 5.69, "volume_Å3_per_atom": 10.36, "magnetic_order": "antiferromagnetic", "kind_of_order_is_decided_in_this_method": false, "net_moment_μB_per_formula_unit": 0.0, "formation_energy_with_spin_orbit_eV_per_atom": -0.595, "band_gap_with_spin_orbit_eV": 0.0, "states_at_fermi_level_with_spin_orbit_per_eV_per_atom": 0.18, "dimensions_of_bonding": 3, "is_polar": false, "nearest_neighbours_Å": {"B–B": 1.65, "Ce–B": 3.05, "Ac–B": 3.07}, "neighbours": {"Ce": "24 B (16 at 3.05 and 8 at 3.06 Å)", "Ac": "24 B (8 at 3.07 and 16 at 3.08 Å)", "B1": "5 B (1 at 1.65 and 4 at 1.76 Å) and 4 Ce at 3.06 Å", "B2": "5 B (1 at 1.69 and 4 at 1.77 Å) and 4 Ac at 3.07 Å", "B3": "5 B (1 at 1.67, 1 at 1.76 and 3 at 1.77 Å), 2 Ce at 3.05 Å and 2 Ac at 3.08 Å"}, "lowest_mixture_of_other_formulas": [{"formula": "AcB6", "space_group": "Pm-3m", "share_of_atoms": 0.5, "formation_energy_eV_per_atom": -0.607, "structure_is_by_analogy": true}, {"formula": "CeB6", "space_group": "Pm-3m", "share_of_atoms": 0.5, "formation_energy_eV_per_atom": -0.588, "structure_is_from": "the Materials Project"}], "energy_above_that_mixture_meV_per_atom": -1}, "structure": {"cell": {"a": 4.17, "c": 8.341}, "sites": [["Ce", "1a", 0, 0, 0], ["Ac", "1b", 0, 0, 0.5], ["B", "2h", 0.5, 0.5, 0.0989], ["B", "2h", 0.5, 0.5, 0.3986], ["B", "8t", 0.2003, 0.5, 0.2476]], "relaxed_in": "r²SCAN", "before_relaxation": {"source": "a calculated one from the Alexandria database", "space_group": "P4/mmm", "cell": {"a": 4.161, "c": 8.325}, "sites": [["Ce", "1a", 0, 0, 0], ["Ac", "1b", 0, 0, 0.5], ["B", "2h", 0.5, 0.5, 0.0984], ["B", "2h", 0.5, 0.5, 0.3987], ["B", "8t", 0.1996, 0.5, 0.247]]}}, "notes_on_the_results": {"notes": ["Another structure of this formula, one built by analogy with a form of LaCeB₁₂, in space group Fm-3m, lies 1 meV per atom above the crystal, which counts as a tie, and has nearly the same volume.", "The relaxed crystal is itself among the listed phases, one built by analogy with a form of LaCeB₁₂.", "The magnetic order is undecided, since the states that were compared may fill their orbitals differently."]}, "run_times": {"relaxation_and_ground_state": ["The learned potential PET-MAD, first guess at the structure, which DFT may not use (14 atoms): 9 s on 4 vCPUs (Intel Xeon).", "r²SCAN single point, 5 runs (14 atoms): from 21 s (216 k-points, light settings) to 65 s (288 k-points, spin-polarised, light settings) on 4 vCPUs (Intel Xeon), summing to 3.2 min.", "r²SCAN single point, 7 runs (spin-polarised): from 26 s (28 atoms, 108 k-points, light settings) to 65 s (28 atoms, 144 k-points, light settings) on 16 vCPUs (Intel Xeon), summing to 4.9 min.", "r²SCAN relaxation, 2 runs (spin-polarised, 5 steps): 46 s (14 atoms, 294 k-points) and 96 s (28 atoms, 160 k-points) on 16 vCPUs (Intel Xeon).", "r²SCAN single point with band energies (28 atoms, 300 k-points, bands at 158 k-points, spin-polarised): 1.7 min on 16 vCPUs (Intel Xeon).", "r²SCAN single point with density of states (28 atoms, 72 k-points, 576-point k-mesh for the density of states, spin-polarised): 40 s on 16 vCPUs (Intel Xeon).", "r²SCAN+SOC single point with density of states (28 atoms, 72 k-points, 576-point k-mesh for the density of states): 22 min on 16 vCPUs (Intel Xeon).", "Together these used 8.6 vCPU-hours."]}}